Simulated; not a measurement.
{"formula": "CeSi", "space_group": "Pnma", "property": "relaxed structure and ground state", "method": {"name": "SCAN", "program": "VASP 6.6.1", "in_general": "The crystal is relaxed with density functional theory in VASP, a plane-wave PAW code, using SCAN, a meta-GGA functional, with spin. DFT starts from a learned potential's guess (PET-MAD or PET-OMat) where that lies near the starting structure, and from the starting structure too where the guess goes far. A few collinear magnetic orders are tried wherever a moment survives, and the relaxation keeps the starting symmetry unless such an order lowers it. All this is at 0 K, for perfectly ordered crystals, without zero-point energy, spin–orbit coupling, a Hubbard U or long-range dispersion forces. VASP gives the energies, forces and stresses, and our own optimiser moves the atoms and the cell, with the stress corrected for the finite cutoff."}, "notes": ["Ce's 4f electrons are in the valence. Functionals often place such levels poorly, and we haven't tested SCAN on them."], "caution": "Some of these results are doubtful; see the notes after them.", "values": {"volume_Å3_per_atom": 23.69, "density_g_per_cm3": 5.89, "formation_energy_eV_per_atom": -0.692, "band_gap_eV": 0.0, "magnetic_order": "ferromagnetic", "net_spin_moment_μB_per_formula_unit": 1.51, "largest_atomic_spin_moment_μB": 1.06}, "structure": {"cell": {"a": 8.205, "b": 3.902, "c": 5.919}, "sites": [["Ce", "4c", 0.1786, 0.25, 0.1128], ["Si", "4c", 0.0316, 0.25, 0.616]], "relaxed_in": "SCAN", "starting_structure": "a measured one from the Crystallography Open Database", "before_relaxation": {"space_group": "Pnma", "cell": {"a": 8.3, "b": 3.955, "c": 5.952}, "sites": [["Ce", "4c", 0.1794, 0.25, 0.113], ["Si", "4c", 0.0336, 0.25, 0.6205]]}}, "measured": ["Measured at an unlisted temperature: a = 8.300 Å, b = 3.955 Å and c = 5.952 Å (Schobinger-Papamantellos and Buschow, Journal of Magnetism and Magnetic Materials 130, 242, 1994; COD 1528027). The relaxed volume is 3.0% smaller. In the measured cell, the relaxed fractional coordinates put every atom within 0.04 Å of its measured place."], "notes_on_the_results": {"notes": ["Relaxed CeSi: space group Pnma, 8 atoms in the primitive cell, 23.69 Å³ per atom, 5.89 g/cm³", "Neighbours: Ce has 7 Si at 3.06 to 3.21 Å and 8 Ce (4 at 3.73, 2 at 3.77 and 2 at 3.90 Å). Si has 2 Si at 2.44 Å (106° apart) and 7 Ce at 3.06 to 3.21 Å.", "Formation energy: −0.692 eV per atom, from fcc Ce (space group Fm-3m) and Si (space group Fd-3m).", "Magnetism: undecided, since the lowest states are too close to rank with confidence. The results here are for one of them, which is ferromagnetic, with a net moment of 1.51 μB per formula unit (μ₀M = 0.370 T). The moments within atomic spheres, whose radii are about 0.4 of each atom's shortest bond and so grow with it, are Ce 1.06 μB.", "This is the lowest state found from 14 collinear starts (one more did not converge). On the structure relaxed from parallel spins, rougher runs with fewer k-points give the states these energies in meV per Ce, by the share of Ce–Ce pairs that are opposed: parallel, 0; half at 3.73 Å, none at 3.77 Å and none at 3.90 Å, +2.8; half at 3.73 Å, half at 3.77 Å and all at 3.90 Å, +7.8; half at 3.73 Å, half at 3.77 Å and none at 3.90 Å, +8.8; all at 3.73 Å, all at 3.77 Å and none at 3.90 Å, +15.9. The list leaves out further states, from +13.4 up.", "Band gap (SCAN): none, so it is a metal. The density of states at the Fermi level, averaged over about 0.1 eV, is 1.98 per eV per atom. Its spin polarisation is 55%, in favour of the majority spin."]}, "run_times": {"this_calculation": ["VASP, SCAN single point, 11 runs (8 atoms, light settings): from 1.9 min (120 k-points) to 2.2 h (120 k-points, spin-polarised) on 4 vCPUs (AMD EPYC), summing to 14 h.", "VASP, SCAN single point, 12 runs (spin-polarised): from 48 min (8 atoms, 240 k-points) to 4.0 h (16 atoms, 75 k-points, light settings) on 16 vCPUs, summing to 21 h.", "The learned potential PET-OMat, finite-difference Hessian to precondition DFT's relaxation, 4 runs: from 9 s (16 atoms) to 11 s (8 atoms) on 4 vCPUs, summing to 38 s.", "VASP, SCAN relaxation, 4 runs (spin-polarised): from 48 min (8 atoms, 108 k-points, 5 steps) to 3.3 h (16 atoms, 56 k-points, 5 steps) on 16 vCPUs, summing to 7.0 h.", "VASP, SCAN single point, unfinished, 2 runs (spin-polarised): 6.0 h (32 atoms, 30 k-points, light settings) and 6.0 h (16 atoms, 128 k-points) on 16 vCPUs (AMD EPYC).", "VASP, SCAN single point with band energies (8 atoms, 256 k-points, bands at 138 k-points, spin-polarised): 87 min on 16 vCPUs (Intel Xeon).", "Together these used 718 vCPU-hours."]}}